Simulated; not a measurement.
{"formula": "CaZrSb", "space_group": "I4/mmm", "property": "orbital make-up of the electronic states", "method": {"name": "r²SCAN+rVV10, with Löwdin's projections of the states", "program": "our DFT code", "known_error": "In our tests on 61 crystals, our DFT code and VASP agreed within 0.05 eV on a centre and 1 point on a share nine times in ten, but another choice of orbitals often changes a share by 10 to 60% of itself, and typically moves a centre by 0.1 eV, or by 0.3 for an early metal's d and 0.7 for a metal's p."}, "notes": ["Our DFT code projects the states on free atoms' orbitals, made orthogonal by Löwdin's method, and our own script averages over energy, so counts and shares are approximate.", "A shell's centre is the mean energy of the middle 80% of its filled states, over all its element's atoms, and its marks are the means around their 10% and 90% points. Its count includes its share of the bonds, so a formally empty shell has one too.", "Energies are from the Fermi level, and states are counted down to −17 eV. A shell may have gaps between its marks, so its centre is a mean and needn't be a level. Weight in a distant band can pull a mark far out, and the centre too.", "Densities of states are of both spins, and are converged to about 5%, except beside narrow peaks and in dips. Those at the Fermi level are averaged over about 0.1 eV, so beside a steep edge they take in its tail.", "The rest of the states lies in shells that aren't named, such as most elements' outer s, or in no orbital, as between the atoms. Most metals' empty p shells aren't projected on, so their neighbours' counts and shares take in part of that weight.", "The empty d shell of Ca is projected on for the shares, and not for the counts.", "The d shell of Ca is wide enough to take in part of the neighbours' states, so its weight at the Fermi level can be too high.", "These states are calculated without spin–orbit coupling, which would split Sb 5p."], "caution": "The crystal's structure or ground state is in some doubt; see the notes after the results.", "values": {"filled_shells": {"Zr 4d": {"electrons_per_atom": 3.2, "centre_eV": -1.48, "lower_mark_eV": -4.5, "upper_mark_eV": -0.2}, "Sb 5s": {"electrons_per_atom": 1.6, "centre_eV": -9.88, "lower_mark_eV": -10.3, "upper_mark_eV": -8.4}, "Sb 5p": {"electrons_per_atom": 4.4, "centre_eV": -3.09, "lower_mark_eV": -4.3, "upper_mark_eV": -1.8}}, "states_at_the_fermi_level_per_eV_per_atom": 0.77, "mean_states_per_eV_per_atom_in_ranges_from_the_fermi_level": {"−1.5 to 0 eV": 0.61, "−0.3 to 0 eV": 0.79, "0 to 0.3 eV": 0.67, "0 to 1.5 eV": 0.67}, "shares_at_the_fermi_level_percent": {"Zr 4d": 60, "Ca 3d": 18, "Sb 5p": 4, "the rest": 17}, "states_at_the_fermi_level_per_eV_per_atom_of_its_element": {"Ca 3d": 0.41, "Zr 4d": 1.4, "Sb 5s": 0.01, "Sb 5p": 0.1}}, "structure": {"cell": {"a": 4.368, "c": 16.696}, "sites": [["Ca", "4e", 0, 0, 0.1736], ["Zr", "4c", 0, 0.5, 0], ["Sb", "4e", 0, 0, 0.3707]], "relaxed_in": "r²SCAN+rVV10", "starting_structure": "a calculated one from the Alexandria database"}, "ground_state": {"method": "r²SCAN+rVV10", "program": "our DFT code", "energy_above_hull_meV_per_atom": 72, "magnetic_order": "none"}, "repeats": [{"of": "the analysis of the shells", "report": ["Our own script projected VASP's r²SCAN+rVV10 states of our DFT code's structure on free atoms' orbitals, made orthogonal by Löwdin's method, so counts and shares are approximate.", "Filled states per atom, of the shells that this analysis covers, with their centre, and in brackets their mean energies around the 10% and the 90% mark: Zr 4d, 3.2 electrons at −1.49 eV (−4.54 to −0.22); Sb 5s, 1.6 electrons at −9.88 eV (−10.30 to −8.31); Sb 5p, 4.4 electrons at −3.08 eV (−4.34 to −1.79).", "Energies are from the Fermi level, and states are counted down to −17 eV. A shell may have gaps between its marks, and a little weight in a distant band can pull either one far out."]}, {"of": "the analysis of the Fermi level", "report": ["Our own script projected VASP's r²SCAN+rVV10 states of our DFT code's structure on free atoms' orbitals, made orthogonal by Löwdin's method, so counts and shares are approximate.", "States at the Fermi level, per eV and per atom of each element: Ca 3d 0.390, Zr 4d 1.331, Sb 5s 0.010 and Sb 5p 0.100. So the states there are 18% Ca 3d, 60% Zr 4d, 5% Sb 5p and 17% in other orbitals. The d shell of Ca is wide enough to take in part of its neighbours' states, so its share can be too high.", "All the states, of both spins, per eV and atom: 0.740 at the Fermi level. Below it they average 0.786 over 0.3 eV and 0.606 over 1.5 eV, and above it 0.668 and 0.667.", "Within 1.5 eV of the Fermi level, and averaged over about 0.1 eV, that density is highest (0.95) at +0.75 eV, and stays above half of that from −1.18 to +1.08 eV. It is lowest (0.32) at −1.35 eV."]}], "notes_on_the_results": {"notes": ["Within 1.5 eV of the Fermi level the density of states, per eV and atom and averaged over about 0.1 eV, is highest (0.95) at +0.75 eV. It stays above half of that from −1.18 to +1.08 eV. Within 1.5 eV of the Fermi level it is lowest (0.32) at −1.35 eV.", "The remaining notes are on the crystal's structure and ground state.", "Another structure of this formula, one from OQMD in space group P4/nmm, lies 51 meV per atom below the crystal."]}, "run_times": {"this_property": ["Our DFT code, r²SCAN+rVV10 single point with density of states, 4 runs (6 atoms, 16×16×16 k-mesh for the density of states, spin-polarised): from 68 s (9×9×9 k-mesh) to 81 s (13×13×13 k-mesh) on 16 vCPUs (Intel Xeon), summing to 4.8 min.", "Of these, the runs added for the analysis of the shells (methods run: r²SCAN+rVV10) used 40 vCPU-minutes.", "Of these, the runs added for the analysis of the Fermi level (methods run: r²SCAN+rVV10) used 37 vCPU-minutes.", "A calculation may also rest on runs that weren't added for it."]}}